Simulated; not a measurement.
{"formula": "Ti2Ru3As2", "space_group": "R3m", "property": "dielectric response", "method": {"name": "r²SCAN perturbation theory, at 0 K", "program": "dft", "known_error": "In our tests against measurements, in r²SCAN, electronic permittivities over 5, in transition metals' compounds, were typically 16% too high (12 crystals), and static ones over 40 were from 6 to 130% too high, the largest worst (8, mostly measured at room temperature)."}, "notes": ["In our tests on crystals that have gaps under 1.5 eV and no Pb or Bi, the electronic permittivity was up to 40% off.", "The indices and the reflectance, at normal incidence, hold well below the gap and above the vibrations, and the polarisability is by Clausius and Mossotti's relation. A single permittivity is a mean over directions, and the single index and the reflectance follow from the mean electronic permittivity. The principal indices are listed lowest first, and the birefringence is their spread.", "Tensors have x along a and y in the plane of a and b, and a Born tensor is that of the atom at its site's listed position, with a row for each direction of the field. An element's sites are numbered in the structure's order.", "The listed frequencies are harmonic, at Γ and transverse, with each degenerate set given once. Stability away from Γ wasn't calculated.", "The static permittivity is for a cell that keeps its shape, so it leaves out any part from a piezoelectric strain."], "caution": "Some of these results are doubtful; see the notes after them.", "values": {"static_permittivity": 52.3, "electronic_permittivity": 26.4, "ionic_permittivity": 25.9, "refractive_index": 5.14, "principal_refractive_indices": [5.077, 5.166, 5.166], "birefringence": 0.089, "reflectance_below_the_gap": 0.454, "electronic_polarisability_Å3_per_formula_unit": 22.5, "static_permittivity_tensor": [[54.0, 0, 0], [0, 54.0, 0], [0, 0, 48.7]], "electronic_permittivity_tensor": [[26.7, 0, 0], [0, 26.7, 0], [0, 0, 25.8]], "born_charges_e": [{"site": "Ti1", "mean": 4.41, "tensor": [[3.65, 0, 0], [0, 3.65, 0], [0, 0, 5.94]]}, {"site": "Ti2", "mean": 5.25, "tensor": [[6.14, 0, 0], [0, 6.14, 0], [0, 0, 3.45]]}, {"site": "Ru1", "mean": -6.77, "tensor": [[-6.73, 0, 0], [0, -6.73, 0], [0, 0, -6.86]]}, {"site": "Ru2", "mean": -7.55, "tensor": [[-7.59, 0, 0], [0, -7.59, 0], [0, 0, -7.46]]}, {"site": "Ru3", "mean": -3.98, "tensor": [[-4.35, 0, 0], [0, -4.35, 0], [0, 0, -3.23]]}, {"site": "As1", "mean": 5.09, "tensor": [[5.79, 0, 0], [0, 5.79, 0], [0, 0, 3.7]]}, {"site": "As2", "mean": 3.55, "tensor": [[3.09, 0, 0], [0, 3.09, 0], [0, 0, 4.47]]}], "infrared_active_frequencies_cm-1": [135, 163, 178, 199, 215, 219, 227, 238, 244, 250, 268, 288], "permittivity_that_each_adds": [0.02, 6.35, 2.43, 0.65, 0.04, 0.13, 2.34, 5.66, 2.3, 1.16, 3.83, 0.98], "other_optical_frequencies_cm-1": [], "highest_polar_longitudinal_frequency_cm-1": 332}, "structure": {"cell": {"a": 4.211, "c": 20.565}, "sites": [["Ti", "3a", 0, 0, 0], ["Ti", "3a", 0, 0, 0.4889], ["Ru", "3a", 0, 0, 0.1227], ["Ru", "3a", 0, 0, 0.6173], ["Ru", "3a", 0, 0, 0.8719], ["As", "3a", 0, 0, 0.2523], ["As", "3a", 0, 0, 0.7403]], "relaxed_in": "r²SCAN", "starting_structure": "a calculated one from the Open Quantum Materials Database"}, "ground_state": {"method": "r²SCAN", "program": "dft", "energy_above_hull_meV_per_atom": 29, "magnetic_order": "none"}, "notes_on_the_results": {"notes": ["The k-mesh may be coarse for the vibrations. It wasn't refined further, since a small error in their forces would change the static permittivity by under 4%.", "The least direct gap is only 0.58 eV in r²SCAN, whose gaps are usually too narrow, so the electronic permittivity and the figures that grow with it may be too large. In our tests r²SCAN's ε∞ was 7% above measurement in GaAs, but 29% in Cu₂O, whose band edge has d states.", "Of the 25.9 that the ions add to the mean permittivity, 6.35 comes from the vibration at 163 cm⁻¹ (kinetic energy 52% As, 32% Ru and 16% Ti), 5.66 from that at 238 cm⁻¹ (54% Ru, 34% Ti and 12% As) and 3.83 from that at 268 cm⁻¹ (79% Ti and 19% Ru). The polar vibrations' mean frequency, weighted by what each adds and taken over inverse squares, is 207 cm⁻¹.", "The lowest optical vibration's kinetic energy is 56% Ru, 34% As and 10% Ti, and the highest one's 94% Ti.", "The remaining notes are on the crystal's structure and ground state.", "At its size, the gap in r²SCAN is typically 20 to 40% too narrow, by our tests, and can be under half the real one."]}, "run_times": {"this_property": ["r²SCAN DFPT Γ-point phonons, permittivity and Born charges with their ground state (7 atoms, 392 k-points, further k-points of its own for the field's response): 32 s on 16 vCPUs (AMD EPYC)."]}}